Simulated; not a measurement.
{"formula": "PtAuF6", "space_group": "C2/c", "property": "refractive index and optical absorption", "method": {"name": "r²SCAN by independent particles, moved to HSE06's gap, without excitons, local fields, phonons or spin–orbit coupling", "program": "dft", "known_error": "We have no test on magnets, and in our tests on 54 other crystals with direct gaps over 1.2 eV, it missed the refractive index measured below the gap by 3% on average."}, "notes": ["The onsets share the error of HSE06's gap. We have no test on such magnets, and in our tests on 44 magnetic insulators of 3d metals HSE06 missed the measured gap by 0.7 eV on average.", "The remaining notes are on the crystal's structure and ground state.", "r²SCAN can choose the wrong magnetic order, or give one to a crystal that really has none."], "caution": "Some of these results are doubtful; see the notes after them.", "values": {"refractive_index_at_long_wavelengths": 1.89, "electronic_permittivity": 3.57, "refractive_index_at_589_nm": 2.45, "refractive_index_at_589_nm_by_polarisation": {"at 8° from a": 2.74, "along b": 2.07, "nearly perpendicular to the ab plane": 2.53}, "birefringence_at_long_wavelengths": 0.224, "birefringence_at_589_nm": 0.67, "abbe_number": null, "onset_of_direct_absorption_at_1_per_μm_eV": 2.0, "onset_above_band_gap_eV": 0.0, "onset_of_direct_absorption_at_10_per_μm_eV": 2.05, "direct_absorption_at_589_nm_per_μm": 25, "efficiency_of_an_ideal_solar_cell_0.5_μm_thick_by_direct_absorption_percent": 22.6}, "structure": {"cell": {"a": 9.274, "b": 6.351, "c": 8.252, "beta": 96.72}, "sites": [["Pt", "4c", 0.25, 0.25, 0], ["Au", "4e", 0, 0.0134, 0.25], ["F", "8f", 0.0794, 0.305, 0.1082], ["F", "8f", 0.1473, 0.3067, 0.7867], ["F", "8f", 0.1635, 0.0279, 0.4555]], "relaxed_in": "r²SCAN", "starting_structure": "a calculated one from the Alexandria database"}, "ground_state": {"method": "r²SCAN", "program": "dft", "energy_above_hull_meV_per_atom": 75, "magnetic_order": "ferromagnetic", "kind_of_order_is_decided_in_this_method": false}, "notes_on_the_results": {"notes": ["Every transition is moved up by 1.53 eV, which makes the least direct gap 2.00 eV, as in HSE06. That is also its band gap.", "The transition across r²SCAN's least direct gap, at Γ, is weak: its Kane energy 2|p|²/m is 0.04 eV, as a mean over polarisations. No transition at that point up to 3.0 eV higher has a mean Kane energy of 1 eV. But absorption is strong just above that gap, so the transition across the least direct gap doesn't describe the edge.", "The polarisations' onsets lie close together: their spread, from where one reaches 1 per μm to where all do, is 0.01 eV.", "Up to 9 eV, the mean ε₂, smoothed by 0.1 eV, has peaks of 3.3 at 2.1 eV, 1.0 at 2.8 eV, 1.8 at 5.4 eV and 3.9 at 8.2 eV.", "Light of 589 nm lies above the direct gap, so the index there is the real part of a complex one, which we haven't tested and which can change fast with the wavelength. The mean index doesn't rise from 656 nm to 486, where it is 2.23 and 1.65, so it has no Abbe number.", "The mean indices, the absorption, its onsets and the efficiency are from n and k averaged over the three principal polarisations, whose permittivities are the eigenvalues of the complex tensor. The electronic permittivity is the mean of those eigenvalues in the static limit, and so needn't be the mean index squared. At 589 nm the three polarisations have indices of 2.07, 2.09 and 3.18, and coefficients 4πk/λ of 9.2, 7.5 and 57 per μm. The principal polarisations aren't all linear here, so their indices differ from those of linear ones, which give the birefringence. Where the polarisations differ much, a real film or powder can be far from their mean, depending on its grains' size and orientation.", "Sunlight (AM1.5G) offers 14.5 mA/cm² above the band gap of 2.00 eV, of which a film 500 nm thick on a mirror, with no reflection at its front, absorbs 14.4. With only the radiative loss of a perfect absorber with that gap, a film's efficiency would be 22.6%. That is as uncertain as the absorption near the edge.", "The shift exceeds the gap that it corrects, so the strength of the absorption near the edge is uncertain. Where that absorption is strong, the index is uncertain too, even at long wavelengths. In a magnet one shift for all transitions is crude, and those within an ion's own shell, which colour many such crystals, are missing. If p, d or f levels of Pt and Au form a band edge, spin–orbit coupling mixes them, which can brighten a weak or forbidden transition, though not one that parity forbids.", "The remaining notes are on the crystal's structure and ground state.", "Started from a learned potential's guess instead, DFT relaxes the crystal into another form, with space group Cccm and 14.77 Å³ per atom, which is 25 meV per atom lower.", "The crystal lies 75 meV per atom above another structure of this formula, one built by analogy with a form of CuPtF₆, in space group P-1.", "The magnetic order is undecided, since the lowest states are too close to rank with confidence.", "The gap depends on the order: in r²SCAN and on the same k-points, another state, with opposed spins and no net moment, has a gap that is 0.08 eV wider.", "Without a U, the gap in r²SCAN of a compound with moments on an open d shell can be several times too narrow."]}, "run_times": {"this_property": ["HSE06 single point with band energies (16 atoms, 36 k-points, bands at 4 k-points, spin-polarised): 41 s on 16 vCPUs (AMD EPYC).", "r²SCAN single point with independent-particle optics (16 atoms, 240 k-points, 141 bands, k·p interpolation between the k-points, spin-polarised): 64 s on 16 vCPUs (AMD EPYC).", "r²SCAN single point with independent-particle optics (16 atoms, 240 k-points, 1 k-point for the optics, 29 empty bands, spin-polarised): 48 s on 16 vCPUs (AMD EPYC).", "Together these used 41 vCPU-minutes."]}}